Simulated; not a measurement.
{"formula": "KAg2SbS4", "space_group": "I-42m", "property": "second-order optical susceptibility", "method": {"name": "r²SCAN perturbation theory to third order, for the electrons at low frequency with the ions held, on the structure from r²SCAN+rVV10", "program": "The DFT code, with our own scripts for the figures over directions", "known_error": "In our tests on CdTe, ZnGeP₂, GaAs and ZnO, whose gaps in r²SCAN are under 1.5 eV, the largest entries were 1.2, 1.2, 1.35 and 3.2 times those measured with infrared light (ZnO's by Zu et al., arXiv:2304.14532), and a smaller entry was far rougher."}, "notes": ["The response has local fields but no excitons, and keeps r²SCAN's own gap, which is about 0.6 eV on its k-mesh, though a mesh can miss the band edges.", "d is half of χ⁽²⁾, in Voigt's notation with x, y and z along a, b and c. Symmetry, and Kleinman's at low frequency, gives the entries that aren't listed, and all change sign in the inverted crystal.", "A powder's d is Kurtz and Perry's root mean square over orientations, which ignores phase matching. The largest d is a size, without its sign.", "The values leave out spin–orbit coupling.", "The remaining notes are on the crystal's structure and ground state.", "r²SCAN+rVV10 puts Cu's and Ag's filled d levels too high, so such a compound's gap is typically 0.6 to 1.1 eV too narrow, and can close."], "structure": {"cell": {"a": 6.865, "c": 8.349}, "sites": [["K", "2a", 0, 0, 0], ["Ag", "4d", 0, 0.5, 0.25], ["Sb", "2b", 0, 0, 0.5], ["S", "8i", 0.1996, 0.1996, 0.3409]], "relaxed_in": "r²SCAN+rVV10", "starting_structure": "a measured one from the Crystallography Open Database"}, "values": {"powder_d_pm_per_V": 20.0, "largest_d_with_pump_and_harmonic_polarised_alike_pm_per_V": 27.3, "light_polarised_for_that_d": "at θ = 55° from z and φ = 45° from x", "d_pm_per_V": {"d14": -23.6}, "refractive_indices_for_light_polarised": {"across c": 2.545, "along c": 2.289}, "miller_ratio_pm_per_V": 0.154}, "ground_state": {"method": "r²SCAN+rVV10", "program": "dft", "energy_above_hull_meV_per_atom": 8, "magnetic_order": "none"}, "notes_on_the_results": {"notes": ["Miller's ratio is the powder's d over the cube of the mean linear susceptibility. The run bounds its own numerical error at 0.03 pm/V in an entry of d."]}, "run_times": {"this_property": ["r²SCAN DFPT Raman tensors and χ⁽²⁾ with their ground state (8 atoms, 4×4×4 k-mesh, 6×6×6 k-mesh for the density and further k-points of its own for the field's response): 2.1 min on 16 vCPUs (AMD EPYC)."]}}